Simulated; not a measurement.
{"fragment": "CH2CH(CH2)O", "formula": "C3H5O", "face": "Ir(211)", "about": "Part of a network of reactions for the thermal atomic layer deposition of Ir on itself. The slab was cut from the crystal at rev-vdW-DF2's lattice (a = 3.859 Å), and is 8.5 Å thick, with its lowest 50% of atoms held. It has (111) terraces three atoms wide, between (100) steps. In rev-vdW-DF2's tests of this slab with Cl, CO and an adatom, a finer k-mesh than the energies' moved an energy of adsorption by up to 0.008 eV (0.4%), a wider cell (where the site was the same) by 0.009 eV (0.5%), and more held layers by 0.02 eV (1.2%), where the percentages are of those energies' mean size.", "method": "Plane-wave PAW DFT. rev-vdW-DF2 made the structures and vibrations, from starts that learned potentials proposed, and r²SCAN+rVV10, optB88-vdW and RPBE are single points on those structures. optB88-vdW is close kin to rev-vdW-DF2, so their agreement shows little, and RPBE has no dispersion, so it binds large fragments too weakly. A star marks what is adsorbed. Each fragment is alone in its cell on a clean face, where a film that grows is crowded and rough. Energies are electronic, with no zero-point energy unless they say so. The slab is Ir72, with its lowest 36 atoms held, in a cell of 1.09 nm² by 25 Å, with a dipole correction. Its k-mesh is 2×2 shifted for structures and 3×3 shifted for energies, which are extrapolated from a Gaussian smearing of 0.2 eV. Each energy had a search for lower electronic states. rev-vdW-DF2's also tested for a magnet, and the other methods have spin only where it found one. Free molecules and solids were relaxed in rev-vdW-DF2 too, in cells and meshes of their own, and each method has one cutoff for them and the slab. Atoms count as bonded within 1.22 times the sum of their covalent radii plus 0.1 Å, and hollows of different stacking aren't told apart. Wavenumbers are with the slab held still, so by the reduced mass the stretch of a bond to one of its atoms is too low, by up to about half where that atom is much the lighter.", "search": "The learned potential PET-MAD relaxed 112 starts, which were made by docking it at random sites. It then tried 64 changes to the lowest. Another learned potential relaxed 144 more starts. DFT relaxed 3 of the proposed structures.", "known_errors": ["Against 9 binding energies of H, O and small molecules on Ru, Rh and Ir, derived from measurements, the mean absolute error was 0.33 eV (29% of the mean size) in rev-vdW-DF2, 0.49 (43%) in r²SCAN+rVV10, 0.33 (29%) in optB88-vdW and 0.29 (25%) in RPBE. In rev-vdW-DF2, all of them were too strong. RPBE's error is mostly that of NH₃ and two alkanes, which it binds too weakly or not at all. In rev-vdW-DF2, 7 differences between them of over 0.2 eV (0.61 on average) were 25% off, and 100% had the right sign. So rev-vdW-DF2 missed our pass mark (0.2 eV and 25%, with differences under 50% off and 85% right in sign). Trends between faces are barely tested. No measured case had a halogen, a precursor or a large ligand, or was on Mo or a compound.", "A random 75 early fragments were searched again, about three times as hard and from another seed. In rev-vdW-DF2 that found a state over 0.1 eV lower (3% of a mean formation energy) in 6 of them, by at most 0.8 eV. The larger ones among them had had about 50 to 65 starts on PET-MAD, where later ones have 112."], "first_starts_that_became_something_else_on_PET-MAD": {"CH2C(CH2)O* + H*": 25, "cyclo[CH(O)CH2CH2]*": 6, "CH2CH2CHO*": 3, "CH2CO* + CH2* + H*": 2, "others": 4}, "formation_energy_eV": {"reaction": "3 CH4(g) + H2O(g) → CH2CH(CH2)O* + 4.5 H2(g)", "rev-vdW-DF2": 2.05, "r²SCAN+rVV10": 2.21, "optB88-vdW": 2.01, "RPBE": 3.51, "range": "1.50 eV, 61% of their mean size (0.20 eV without RPBE)", "signs": "agree"}, "in_rev-vdW-DF2": {"bonded": "C to 1 Ir (×2); O to 1 Ir", "bonds_to_the_slab_Å": {"C1–Ir(s)": [2.08], "C6–Ir(s)": [2.14], "O9–Ir(s)": [1.93]}, "own_bonds_Å": {"C1–H2": 1.1, "C1–H3": 1.1, "C1–C4": 1.53, "C4–H5": 1.11, "C4–C6": 1.53, "C6–H7": 1.1, "C6–H8": 1.1, "C4–O9": 1.43}, "bader_charge_e": -0.56, "bader_charges_e": {"C1": -0.15, "H2": 0.02, "H3": 0.03, "C4": 0.49, "H5": 0.02, "C6": -0.12, "H7": 0.02, "H8": 0.02, "O9": -0.89}, "work_function_eV": {"clean": 5.53, "with_it": 5.24}, "d_band_centre_of_the_bonded_atoms_when_clean_eV": -2.03, "largest_move_of_a_slab_atom_Å": 0.12, "wavenumbers_cm-1": "118 131 151 345 400 449 495 521 662 689 731 821 888 939 1013 1084 1087 1124 1229 1261 1360 1383 2836 2922 2941 2980 3000", "poses_and_their_eV_above_it_on_the_structures_mesh": [["C to 1 Ir (×2); O to 1 Ir", 0.0], ["C to 1 Ir (×2); O to 1 Ir", 0.2], ["C to 1 Ir (×2); O to 2 Ir", 0.27]], "structure_Å": "C1 0.00 0.00 2.09; H2 0.34 -0.96 2.50; H3 0.54 0.82 2.59; C4 -1.51 0.16 2.29; H5 -1.76 0.07 3.37; C6 -2.31 -0.88 1.50; H7 -3.38 -0.78 1.72; H8 -1.99 -1.90 1.78; O9 -1.89 1.49 1.93; Ir(s) 0.45 0.15 0.06; Ir(s) -2.05 -0.65 -0.61; Ir(s) -1.74 1.96 0.07"}, "run_times": ["a search for a fragment's poses with the learned potential PET-MAD (81 atoms): 616 s on 16 vCPUs (Intel Xeon).", "relaxations with a learned potential, and not DFT (81 atoms): 29 s on one shared H100.", "rev-vdW-DF2 relaxation of a slab, 4 runs (72 to 81 atoms): 37 to 243 s each on 16 vCPUs (AMD EPYC, Intel Xeon).", "rev-vdW-DF2 single point on a slab, with a search for lower electronic states, 3 runs (72 to 81 atoms): 23 to 1,288 s each on 16 vCPUs (AMD EPYC, Intel Xeon).", "r²SCAN+rVV10 single point on a slab, with a search for lower electronic states, 2 runs (72 to 81 atoms): 120 to 310 s each on 16 vCPUs (AMD EPYC, Intel Xeon).", "optB88-vdW single point on a slab, with a search for lower electronic states, 2 runs (72 to 81 atoms): 48 to 195 s each on 16 vCPUs (AMD EPYC, Intel Xeon).", "RPBE single point on a slab, with a search for lower electronic states, 2 runs (72 to 81 atoms): 37 to 47 s each on 16 vCPUs (AMD EPYC).", "rev-vdW-DF2 force constants of an adsorbate by finite differences in the DFT code, 2 runs (81 atoms): 359 to 1,845 s each on 16 vCPUs (AMD EPYC, Intel Xeon)."]}